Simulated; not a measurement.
{"step": "Mo(N(CH3)2)4* → Mo(CH3NCH2)(N(CH3)2)3* + H*", "covered_by": "CH3*, 9 in the cell, or 5.4 a nm²", "face": "Mo(321)", "about": "Part of a network of reactions for the thermal atomic layer deposition of Mo on itself. The slab was cut from the crystal at rev-vdW-DF2's lattice (a = 3.149 Å), and is 8.2 Å thick, with its lowest 45% of atoms held. It has narrow (110) terraces, between close-packed steps. In rev-vdW-DF2's tests of this slab with Cl, CO and an adatom, a finer k-mesh than the energies' moved an energy of adsorption by up to 0.02 eV (0.9%), a wider cell (where the site was the same) by 0.010 eV (0.5%), and more held layers by 0.007 eV (0.4%), where the percentages are of those energies' mean size.", "method": "Plane-wave PAW DFT in our DFT code. rev-vdW-DF2 made the structures and vibrations, from starts that learned potentials proposed, and r²SCAN+rVV10, optB88-vdW and RPBE are single points on those structures. optB88-vdW is close kin to rev-vdW-DF2, so their agreement shows little. RPBE has no dispersion, so it binds large fragments too weakly, to the slab and to each other. A star marks what is adsorbed. Energies are electronic, with no zero-point energy unless they say so. PET-MAD ran with D3 dispersion. The slab is Mo99, with its lowest 45 atoms held, in a cell of 1.67 nm² by 27.5 Å, with a dipole correction. Its k-mesh is 2×2 shifted for structures and 2×2 shifted for energies, which are extrapolated from a Gaussian smearing of 0.2 eV. Each energy had a search for lower electronic states. rev-vdW-DF2's also tested for a magnet, and the other methods have spin only where it found one. In a bond or a structure the slab's atoms are marked (s) and the layer's (l), and z is from the slab's highest atom under the layer alone. Atoms count as bonded within 1.22 times the sum of their covalent radii plus 0.1 Å, and hollows of different stacking aren't told apart. Wavenumbers are with the slab held still, so by the reduced mass the stretch of a bond to one of its atoms is too low, by up to about half where that atom is much the lighter. The layer is held still too, so the stretch of a heavy atom's bond to one of its light atoms can be several times too low. The layer's copies are spectators, and whatever the equation names is added to them. Every structure has that same count, which stay whole on the slab but are arranged anew, and its energy is taken against the layer alone, as its own search arranged it, which needn't be the lowest way. What is added can squeeze the spectators into the rest of a small cell, which can cost more than on a wide face at this coverage. Only a metal atom that is added, bare or in a complex, may bond to spectators, and not if one of its ligands is their like. Any other bond to one counts as another species, and so as another step. Whether such a layer would form, or last at a process's temperature, isn't tested here. Each reactant and product is at its lowest found, in a cell of its own with the whole layer. But Mo(N(CH3)2)4* was sought by landing the free molecule, so a lower form may lie behind a barrier. A path may pass through such a form, and the values still count from the given one.", "the_layer_alone_in_rev-vdW-DF2": {"copies_by_their_bonds": {"C to 2 Mo": 5, "C to 3 Mo": 3, "C to 3 Mo; H to 1 Mo": 1}}, "search": "The learned potential PET-MAD began 18 scans and 40 guesses with the bonds half made, tried tops in 64 further arrangements of the spectators, and refined the lowest. A further search put DFT's top on the clean face among the spectators. Another search began from a low pose of Mo(N(CH3)2)4* that DFT had relaxed. DFT tried only the lowest few paths, and a lower one may exist. Moves between sites, of the spectators too, are taken to be faster than the step.", "known_errors": ["Against 15 barriers of small molecules on Ru, Rh, Ir and NiAl, derived from measurements (three are those of functionals that match molecular beams, one of them RPBE), the mean absolute error was 0.41 eV (46% of the mean size) in rev-vdW-DF2, 0.50 (55%) in r²SCAN+rVV10, 0.35 (39%) in optB88-vdW and 0.16 (18%) in RPBE. On average rev-vdW-DF2 put the 7 from the gas 0.56 eV (77%) too low, the 5 splittings on the surface 0.29 eV (31%) too low and the 3 recombinations 0.28 eV (22%) too high. In rev-vdW-DF2, 29 differences between them of over 0.2 eV (0.87 on average) were 58% off, and 86% had the right sign. So rev-vdW-DF2 missed our pass mark (0.2 eV and 25%, with differences under 50% off and 85% right in sign). RPBE met it. Trends between faces are barely tested. No measured case had a halogen, a precursor or a large ligand, or was on Mo or a silicide.", "In all 26 whole reactions that were checked against tabulated enthalpies (of metal halides, carbonyls and RuO₄), all four methods put the way from the gaseous precursor to the film too far uphill, by a mean 1.6 to 1.9 eV a molecule (47% to 57% of the mean size). Their spread doesn't show this error, and how it's shared among the steps is unknown.", "That check is of clean faces. Among spectators only two values were checked, water's binding among O on Ru and CO's barrier to burning among O on Rh (with 0.44 of a layer, against the measured 0.5), and the mean absolute error was 0.18 eV (20% of the mean size) in rev-vdW-DF2, 0.33 (37%) in r²SCAN+rVV10, 0.18 (21%) in optB88-vdW and 0.27 (30%) in RPBE. These are too few for a pass.", "A lower arrangement may exist. A fragment that is no step's reactant has seldom had such a start.", "Of 161 random states and tops on covered faces, a search twice as long from another seed found one lower by over 0.1 eV for 29 (18%), by 1.12 eV at most, and only a higher one for 25. It found one for 1 of the 2 that had none.", "In 14 random cases with no spin in the narrower cells, VASP's r²SCAN+rVV10 gave the saddles' heights over their two ends within 0.008 eV of this program's on average (1.0% of their mean size), and 0.04 eV at worst."], "outcome": "The top is a saddle that was converged on DFT's forces, with a negative curvature along its mode. DFT relaxations from its two sides gave the structures before and after it. Those could stop at 0.05 eV/Å, so either may be a shelf and no true minimum.", "top_above_the_reactants_eV": {"covered": {"rev-vdW-DF2": 0.64, "r²SCAN+rVV10": 0.7, "optB88-vdW": 0.72, "RPBE": 0.63, "range": "0.09 eV, 13% of their mean size (0.08 eV without RPBE)"}, "clean": {"rev-vdW-DF2": 0.48, "r²SCAN+rVV10": 0.54, "optB88-vdW": 0.52, "RPBE": 0.57}}, "top_above_the_free_molecule_eV": {"covered": {"rev-vdW-DF2": -1.58, "r²SCAN+rVV10": -1.87, "optB88-vdW": -1.51, "RPBE": 2.84, "range": "4.71 eV, 242% of their mean size (0.36 eV without RPBE)", "signs": "differ, but only by RPBE's"}, "clean": {"rev-vdW-DF2": -3.83, "r²SCAN+rVV10": -4.27, "optB88-vdW": -3.74, "RPBE": -0.37}}, "rise_of_the_top_from_the_clean_face_eV": {"rev-vdW-DF2": 2.25, "r²SCAN+rVV10": 2.4, "optB88-vdW": 2.23, "RPBE": 3.21, "range": "0.98 eV, 39% of their mean size (0.17 eV without RPBE)", "signs": "agree"}, "entrance": "PET-MAD pressed the molecule through the layer onto the slab and lifted it off in several ways, and DFT relaxed only the highest point of the lowest one or two, with the height of its centre held and springs that keep its bonds from stretching far, which can raise it. A point whose layer then moved by over 0.8 Å is passed over, so the easiest way in may be lower. It lay 4.4 Å from the slab, and at 0.01 eV against the free molecule in rev-vdW-DF2. So no clear barrier over the gas was seen, but the potential may hide one further in. The layer moved by up to 0.3 Å in that relaxation, so a point further in may lie higher.", "rates": {"about": "By transition-state theory, at kT/h over the highest in free energy of the top and the two sides, with no tunnelling, diffusion or count of equivalent paths. Where two fragments meet, a constant is per site, and is to be multiplied by both coverages. The adsorbate's atoms vibrate harmonically on a rigid slab, with imaginary modes and those under 50 cm⁻¹ raised to that, which understates the entropy of what is loosely bound. They leave out the layer's own vibrations and the entropy of its arrangements. The products apart have no energy here, so no rise to them is counted.", "°C": [200, 300, 400], "forward": {"rev-vdW-DF2_zero_point_change_to_the_top_eV": -0.2, "rev-vdW-DF2_prefactor_over_the_top_at_300_°C_per_s": "1.5e+13", "log10_rate_constant_per_s": {"rev-vdW-DF2": [8.4, 9.3, 10.0], "r²SCAN+rVV10": [7.8, 8.8, 9.5], "optB88-vdW": [7.5, 8.6, 9.3], "RPBE": [8.5, 9.4, 10.0], "range": [1.0, 0.8, 0.7], "range_without_RPBE": [0.9, 0.7, 0.7]}}, "from_the_gas": {"about": "Of an ideal gas that is trapped at every collision, and then either leaves or takes this step, on 15 sites a nm². It assumes a free way to where the path begins, which may be a ready hole in the layer, so the real chance may be orders of magnitude lower.", "collisions_per_site_and_s_at_10_Pa": [4900.0, 4400.0, 4100.0], "log10_chance_per_collision_if_the_way_in_is_free": {"rev-vdW-DF2": [0.0, 0.0, 0.0], "r²SCAN+rVV10": [0.0, 0.0, 0.0], "optB88-vdW": [0.0, 0.0, 0.0], "RPBE": [-40.2, -35.0, -31.2], "range": [40.2, 35.0, 31.2], "range_without_RPBE": [0.0, 0.0, 0.0]}}}, "in_rev-vdW-DF2": {"apart": {"Mo(N(CH3)2)4*": "Mo to 4 Mo; N to 1 Mo (×3)"}, "along_the_path": {"before": {"eV_against_the_top_on_the_structures_mesh": -0.63, "parting_C11–H12_Å": 1.12, "bonded": "Mo to 4 Mo; N to 1 Mo (×3)"}, "top": {"eV_against_the_top_on_the_structures_mesh": 0.0, "parting_C11–H12_Å": 1.51, "bonded": "Mo to 4 Mo; N to 1 Mo (×3); C to 1 Mo; H to 2 Mo"}, "after": {"eV_against_the_top_on_the_structures_mesh": -0.12, "parting_C11–H12_Å": 2.0, "bonded": "Mo to 4 Mo; N to 1 Mo (×3); C to 1 Mo; H to 3 Mo"}}, "at_the_top": {"bonds_to_the_slab_Å": {"Mo1–Mo(s)": [2.5, 2.83, 3.01, 3.08], "N6–Mo(s)": [2.19], "C11–Mo(s)": [2.35], "H12–Mo(s)": [1.92, 2.1], "N15–Mo(s)": [2.2], "N24–Mo(s)": [2.18]}, "own_bonds_Å": {"Mo1–N6": 2.21, "C2–N6": 1.47, "N6–C7": 1.48, "Mo1–N15": 2.17, "C11–N15": 1.4, "N15–C16": 1.47, "Mo1–N24": 2.17, "C20–N24": 1.47, "N24–C25": 1.47, "Mo1–N33": 2.09, "C29–N33": 1.45, "N33–C34": 1.44}, "bader_charge_e": -0.92, "bader_charges_e": {"Mo1": 1.19, "C2": 0.3, "N6": -1.08, "C7": 0.3, "C11": 0.23, "N15": -1.13, "C16": 0.31, "C20": 0.31, "N24": -1.06, "C25": 0.31, "C29": 0.33, "N33": -1.05, "C34": 0.35}, "work_function_eV": {"the_layer_alone": 3.74, "with_it": 3.41}, "wavenumbers_cm-1": "738i 68 75 86 92 127 133 145 152 174 181 196 208 212 219 225 233 243 255 255 260 271 281 282 301 311 323 336 341 346 351 372 432 442 460 501 507 525 531 549 866 891 901 913 928 990 1003 1004 1031 1043 1056 1056 1058 1070 1084 1091 1104 1110 1115 1133 1183 1183 1185 1207 1209 1293 1365 1369 1373 1378 1392 1396 1399 1404 1409 1414 1417 1421 1427 1431 1433 1437 1438 1450 1454 1455 1458 1462 2811 2822 2825 2838 2877 2890 2900 2907 2914 2935 2945 2952 2954 2956 2983 2989 2991 2995 3007 3026 3039 3055 3110", "to_the_nearest_spectators_Å": ["H26–H(l) 1.89", "H5–H(l) 1.94", "H5–H(l) 2.07"], "structure_Å": "Mo1 0.00 0.00 1.85; C2 -1.88 -1.96 2.68; H3 -1.62 -1.94 3.75; H4 -1.06 -2.46 2.13; H5 -2.78 -2.59 2.57; N6 -2.10 -0.60 2.17; C7 -3.16 -0.02 3.02; H8 -2.79 0.23 4.02; H9 -3.97 -0.76 3.15; H10 -3.60 0.87 2.57; C11 2.57 -1.44 1.41; H12 2.81 -1.82 -0.04; H13 3.58 -1.73 1.73; H14 1.84 -2.25 1.56; N15 2.16 -0.15 1.75; C16 3.06 0.60 2.65; H17 3.27 1.60 2.25; H18 2.59 0.69 3.63; H19 4.02 0.07 2.77; C20 0.48 2.80 3.06; H21 0.20 2.63 4.11; H22 1.51 2.47 2.92; H23 0.43 3.89 2.89; N24 -0.44 2.11 2.14; C25 -1.78 2.63 2.43; H26 -1.76 3.74 2.40; H27 -2.13 2.34 3.43; H28 -2.48 2.30 1.66; C29 1.10 -1.36 4.40; H30 1.64 -1.88 3.60; H31 1.85 -1.02 5.14; H32 0.48 -2.13 4.91; N33 0.28 -0.27 3.90; C34 -0.41 0.32 5.02; H35 -1.06 1.14 4.71; H36 -1.04 -0.42 5.56; H37 0.30 0.72 5.77; Mo(s) -0.31 -1.38 -0.81; Mo(s) 2.04 -0.10 -0.45; Mo(s) -2.19 -0.03 0.06; Mo(s) 0.15 1.75 0.08; Mo(s) 4.12 -1.70 -1.66; H(l) -1.36 5.12 1.17; H(l) -2.73 -3.77 1.03; H(l) -4.82 -2.61 2.24"}}, "notes": ["In RPBE the reactant lies above the free molecule at this structure, so barriers and rates from that state mean little there."], "doubts": ["Some of these results are doubtful; see the notes after them."], "notes_on_the_results": {"doubts": ["In rev-vdW-DF2 1 of 4 starts of Mo(N(CH3)2)4* on the clean face didn't stay as they were. The lowest of those became Mo(N(CH3)2)2* + 2 N(CH3)2*, 1.67 eV below the given state, which may be short-lived."]}, "run_times": ["a search for a fragment's layers with the learned potential PET-MAD (207 atoms): 4,960 s on 16 vCPUs (AMD EPYC).", "anneals by molecular dynamics, and relaxations with a learned potential, and not DFT (135 atoms): 32 s on one shared H100.", "relaxations with a learned potential, and not DFT (135 atoms): 1 s on one shared H100.", "rev-vdW-DF2 relaxation of a slab in our DFT code, 5 runs (135 atoms): 162 to 387 s each on 16 vCPUs (AMD EPYC, Intel Xeon).", "rev-vdW-DF2 single point on a slab in our DFT code, with a search for lower electronic states, 4 runs (135 to 172 atoms): 81 to 1,655 s each on 16 vCPUs (AMD EPYC, Intel Xeon).", "a search for a fragment's poses with the learned potential PET-MAD (136 atoms): 3,778 s on 16 vCPUs (Intel Xeon).", "a search for a step's saddles with the learned potential PET-MAD, 4 runs (136 to 172 atoms): 1,498 to 2,820 s each on 16 vCPUs (AMD EPYC, Intel Xeon).", "a search for a fragment's poses among spectators with the learned potential PET-MAD (172 atoms): 1,932 s on 16 vCPUs (AMD EPYC).", "rev-vdW-DF2 search for a saddle and its ends in our DFT code, with the learned potential PET-MAD choosing the steps, 4 runs (172 atoms): 1,507 to 4,398 s each on 16 vCPUs (AMD EPYC, Intel Xeon).", "r²SCAN+rVV10 single point on a slab in our DFT code, with a search for lower electronic states, 2 runs (135 to 172 atoms): 313 to 378 s each on 16 vCPUs (AMD EPYC, Intel Xeon).", "optB88-vdW single point on a slab in our DFT code, with a search for lower electronic states, 2 runs (135 to 172 atoms): 119 to 145 s each on 16 vCPUs (AMD EPYC, Intel Xeon).", "RPBE single point on a slab in our DFT code, with a search for lower electronic states, 2 runs (135 to 172 atoms): 73 to 90 s each on 16 vCPUs (AMD EPYC, Intel Xeon).", "rev-vdW-DF2 force constants of an adsorbate by finite differences in our DFT code, 7 runs (172 atoms): 1,465 to 2,479 s each on 16 vCPUs (Intel Xeon)."]}